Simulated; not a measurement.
{"formula": "Li4P2S6", "space_group": "P-3m1", "property": "point defect", "of": {"defect": "F on S's site", "site": ["S", "6i", 0.4416, 0.5584, 0.7534]}, "method": {"name": "HSE06 supercell at one k-point, with the atoms held where r²SCAN left them after a search in PBEsol, and corrected for its size", "program": "VASP 6.6.1, with our DFT code for the band gap and the permittivities, and pydefect 0.10.1 for the correction"}, "notes": ["Charges from +1 to −1 were calculated, in a supercell of 72 atoms whose images lie 10.5 Å apart. There, at one mean-value k-point, away from Γ, VASP relaxed twelve defect structures with PBEsol, and then, with r²SCAN, the best at each charge that the defect held. A relaxation stops, often at its first step in the second functional, once it is predicted to gain under 4 meV more in the first or 8 meV in the second, and that gain is counted. One that runs out of steps may have up to 50 meV left. The size correction (after Kumagai and Oba) uses a static permittivity of 9.2 to 11.3 by axis. Of three sites it is on the one that is lowest at a charge of +1, by 0.00 and 0.02 eV in PBEsol. Its other charges were started only there, and on another site its levels may differ.", "Only the nearest neighbours are listed, so longer bonds may be left out.", "The remaining notes are on the crystal's structure and ground state.", "The gap in r²SCAN is typically 20 to 30% too narrow, by our tests."], "caution": "Some of these results are doubtful; see the notes after them.", "values": {"host_band_gap_eV": 3.72, "stable_charges": [1, -1], "transition_levels": [{"charges": "+1/-1", "above_valence_band_eV": 1.66, "below_conduction_band_eV": 2.07}]}, "structure": {"cell": {"a": 10.541, "c": 6.608}, "sites": [["Li", "6g", 0.3331, 0, 0], ["Li", "6h", 0.3335, 0, 0.5], ["P", "2c", 0, 0, 0.3302], ["P", "2d", "1/3", "2/3", 0.1654], ["P", "2d", "1/3", "2/3", 0.8239], ["S", "6i", 0.1082, 0.8918, 0.7412], ["S", "6i", 0.2253, 0.7747, 0.2392], ["S", "6i", 0.4416, 0.5584, 0.7534]], "relaxed_in": "r²SCAN", "starting_structure": "a calculated one from the Materials Cloud three-dimensional crystals database, as copied in the data set Massive Atomic Diversity"}, "ground_state": {"method": "r²SCAN", "program": "our DFT code", "energy_above_hull_meV_per_atom": 0, "magnetic_order": "none"}, "notes_on_the_results": {"notes": ["VASP then ran HSE06 on four of the defect's structures and on the perfect cell, with the atoms held. Those are the states that were stable in r²SCAN or might become so, and the hybrid hasn't tested any other charge. The valence-band top is the perfect cell's highest level, moved by r²SCAN's step from its k-point to the true top, and the gap of 3.7 eV is HSE06's by our DFT code.", "As the Fermi level rises through the gap, the defect's charge goes from +1 to −1. (+1/−1) lies 1.66 eV above the valence-band top and 2.07 eV below the conduction-band bottom. It takes more than one electron at once (negative U), and there the charge 0 lies 0.43 eV higher.", "Counting from the valence-band top, the study from r²SCAN's energies, in the same gap, has (+1/−1) at 1.61 eV.", "At a charge of +1, it has 1 P at 1.62 Å, where S had 1 P at 2.03 Å, and lies 0.6 Å off the site. At a charge of −1, it has 4 Li at 1.92 to 2.07 Å, where S had 1 P at 2.03 Å (of which 1 P is now 2.87 Å away), and lies 0.9 Å off the site.", "HSE06 often makes so wide a gap too narrow, by a few tenths of an eV or, in the widest, by over 2 eV, so levels may lie further from one edge or both than is given, and one just inside the true gap may be missed.", "The remaining notes are on the crystal's structure and ground state.", "Learned potentials relaxed some other structures of this formula and put them higher, and DFT didn't calculate them, so one may still be lower."], "on_the_method": {"known_error": "Twenty donors' levels were 0.13 eV from measured ones on average, but the eight deeper than 0.1 eV were 0.3 off and the worst 1.2."}}, "run_times": {"this_property": ["Our DFT code, r²SCAN single point (36 atoms, 18 k-points): 13 s on 4 vCPUs (Intel Xeon).", "Our DFT code, HSE06 single point with band energies (36 atoms, 9 k-points, bands at 2 k-points): 2.0 min on 16 vCPUs (Intel Xeon).", "Our DFT code, r²SCAN single point with band energies (36 atoms, 36 k-points, bands at 4 k-points): 13 s on 16 vCPUs (AMD EPYC).", "Our DFT code, r²SCAN DFPT Γ-point phonons, permittivity and Born charges with their ground state (36 atoms, 18 k-points, further k-points of its own for the field's response): 63 s on 16 vCPUs (Intel Xeon).", "pydefect, finite-size charge corrections, 39 runs: 2 to 3 s each on 4 vCPUs (AMD EPYC), summing to 1.7 min.", "Its runs, timed or not, include those on the perfect crystal, and the semilocal search for the defect's structures."]}}